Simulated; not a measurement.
{"formula": "Li7Sr2CuN4", "space_group": "Imm2", "property": "refractive index and optical absorption", "method": {"name": "r²SCAN by independent particles, moved to HSE06's gap, without excitons, local fields, phonons or spin–orbit coupling", "program": "dft", "known_error": "In our tests on 54 crystals with direct gaps over 1.2 eV, it missed the refractive index measured below the gap by 3% on average, while Abbe numbers were about a quarter too high, and absorption near the edge was often only half the measured."}, "notes": ["The onsets share the error of HSE06's gap. In our tests on 80 compounds of Cu or Ag, HSE06 missed the measured gap by 0.35 eV on average, and was usually too narrow.", "Coordinates of k are in the reciprocal axes of the conventional cell."], "caution": "Some of these results are doubtful; see the notes after them.", "values": {"refractive_index_at_long_wavelengths": 2.39, "electronic_permittivity": 5.7, "refractive_index_at_589_nm": 2.56, "refractive_index_at_589_nm_by_polarisation": {"along a": 2.63, "along b": 2.48, "along c": 2.61}, "birefringence_at_long_wavelengths": 0.307, "birefringence_at_589_nm": 0.15, "abbe_number": null, "onset_of_direct_absorption_at_1_per_μm_eV": 1.58, "onset_above_band_gap_eV": 0.18, "onset_of_direct_absorption_at_10_per_μm_eV": 2.64, "direct_absorption_at_589_nm_per_μm": 5.2, "efficiency_of_an_ideal_solar_cell_0.5_μm_thick_by_direct_absorption_percent": 26.5}, "structure": {"cell": {"a": 3.706, "b": 3.812, "c": 27.11}, "sites": [["Li", "2a", 0, 0, 0], ["Li", "2a", 0, 0, 0.1463], ["Li", "2a", 0, 0, 0.4693], ["Li", "2a", 0, 0, 0.6741], ["Li", "2b", 0, 0.5, 0.3953], ["Li", "2b", 0, 0.5, 0.7171], ["Li", "2b", 0, 0.5, 0.9259], ["Sr", "2a", 0, 0, 0.5724], ["Sr", "2b", 0, 0.5, 0.8227], ["Cu", "2b", 0, 0.5, 0.2503], ["N", "2a", 0, 0, 0.3908], ["N", "2a", 0, 0, 0.7528], ["N", "2b", 0, 0.5, 0.0034], ["N", "2b", 0, 0.5, 0.6398]], "relaxed_in": "r²SCAN", "starting_structure": "a calculated one from the Materials Project"}, "ground_state": {"method": "r²SCAN", "program": "dft", "energy_above_hull_meV_per_atom": 8, "magnetic_order": "none"}, "notes_on_the_results": {"notes": ["Every transition is moved up by 0.82 eV, which makes the least direct gap 1.56 eV, as in HSE06. The band gap in HSE06 is 1.40 eV, and without phonons nothing is absorbed between the two.", "The transition across r²SCAN's least direct gap, at the zone-boundary point k = (0.5, 0.5, 0), is forbidden or nearly so: its Kane energy 2|p|²/m is under 0.01 eV. The first transition at that point whose mean Kane energy is 1 eV or more lies 0.04 eV higher.", "Some polarisation reaches 1 per μm at 1.57 eV, and at 2.42 eV all of them do, a spread of 0.86 eV. By axis, it is first reached at 1.57 eV along a, 2.38 eV along b and 2.42 eV along c.", "Up to 9 eV, the mean ε₂, smoothed by 0.1 eV, has peaks of 7.9 at 4.9 eV and 3.2 at 6.9 eV.", "Light of 589 nm lies above the direct gap, so the index there is the real part of a complex one, which we haven't tested and which can change fast with the wavelength. The mean index rises by 0.1511 from 656 to 486 nm, for an Abbe number of 10.3, which doesn't count, since the crystal absorbs at or near those wavelengths.", "Sunlight (AM1.5G) offers 32.8 mA/cm² above the band gap of 1.40 eV, of which a film 500 nm thick on a mirror, with no reflection at its front, absorbs 26.2 by direct transitions. With only the radiative loss of a perfect absorber with that gap, a film's efficiency would be 26.5%. That is as uncertain as the absorption near the edge.", "The shift exceeds the gap that it corrects, so the strength of the absorption near the edge is uncertain.", "The remaining notes are on the crystal's structure and ground state.", "At its size, the gap in r²SCAN is typically 20 to 40% too narrow, by our tests, and can be under half the real one."]}, "run_times": {"this_property": ["HSE06 single point with band energies (14 atoms, 81 k-points, bands at 4 k-points): 23 s on 16 vCPUs (AMD EPYC).", "r²SCAN single point with independent-particle optics (14 atoms, 192 k-points, 96-point k-mesh for the optics, 92 bands, k·p interpolation between the k-points): 1.9 min on 4 vCPUs (Intel Xeon).", "r²SCAN single point with independent-particle optics (14 atoms, 192 k-points, 1 k-point for the optics, 29 empty bands): 72 s on 4 vCPUs (Intel Xeon).", "Together these used 19 vCPU-minutes."]}}